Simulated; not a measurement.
{"formula": "PtOF2", "space_group": "Pca2_1", "property": "point defect", "of": {"defect": "interstitial H"}, "method": {"name": "DD-RSH-CAM supercell at one k-point, with the atoms held where r²SCAN+rVV10 left them after a search in PBEsol, and corrected for its size", "program": "VASP 6.6.1, with our DFT code for the band gap and the permittivities, and pydefect 0.10.1 for the correction", "known_error": "Hydrogen's levels were 0.13 eV from measured ones on average in eight semiconductors."}, "notes": ["Charges from +1 to −1 were calculated, in a supercell of 64 atoms whose images lie 9.8 Å apart. There, at one mean-value k-point, away from Γ, VASP relaxed 16 defect structures with PBEsol, and then, with r²SCAN+rVV10, the best at each charge that the defect held. A relaxation stops, often at its first step in the second functional, once it is predicted to gain under 4 meV more in the first or 8 meV in the second, and that gain is counted. One that runs out of steps may have up to 50 meV left. The size correction (after Kumagai and Oba) uses a static permittivity of 4.4 to 8.6 by axis.", "Only its likeliest places were calculated, so a lower one may have been missed. Only the nearest neighbours are listed, so longer bonds may be left out.", "The remaining notes are on the crystal's structure and ground state.", "With spin–orbit coupling a gap in r²SCAN+rVV10 is usually too narrow, so it needn't be nearer the real one than the gap without."], "caution": "Some of these results are doubtful; see the notes after them.", "structure": {"cell": {"a": 4.895, "b": 7.478, "c": 4.938}, "sites": [["Pt", "4a", 0.007, 0.1625, 0], ["O", "4a", 0.1461, 0.0721, 0.3508], ["F", "4a", 0.1541, 0.3816, 0.1218], ["F", "4a", 0.1644, 0.7339, 0.1675]], "relaxed_in": "r²SCAN+rVV10", "starting_structure": "a calculated one from the Open Quantum Materials Database"}, "values": {"host_band_gap_eV": 3.61, "stable_charges": [1, 0], "transition_levels": [{"charges": "+1/0", "above_valence_band_eV": 2.61, "below_conduction_band_eV": 1.0}]}, "ground_state": {"method": "r²SCAN+rVV10", "program": "our DFT code", "energy_above_hull_meV_per_atom": 40, "magnetic_order": "none"}, "notes_on_the_results": {"notes": ["VASP then ran DD-RSH-CAM on four of the defect's structures and on the perfect cell, with the atoms held. Those are the states that were stable in r²SCAN or might become so, and the hybrid hasn't tested any other charge. The valence-band top is the perfect cell's highest level, moved by r²SCAN's step from its k-point to the true top, and the gap of 3.6 eV is DD-RSH-CAM's by our DFT code. These values leave out spin–orbit coupling, which narrows the ground state's gap by 0.18 eV. DD-RSH-CAM's share of exact exchange falls from 100% at short range to 18% at long range, which is the inverse of the crystal's electronic permittivity, and is half way between at 0.3 Å. Where a band edge is made of d levels whose shell isn't full, DD-RSH-CAM's gap can be far too wide: by 1 to 3 eV in the monoxides from MnO to NiO (Liu et al., 2020, J. Phys.: Condens. Matter 32, 015502). In our tests it is 0.7 eV too wide in TiO₂, whose shell is empty, and in LiCoO₂, whose cobalt has no moment, it is 6.5 eV where HSE06 gives 4.2.", "As the Fermi level rises through the gap, the defect's charge goes from +1 to 0. (+1/0) lies 2.61 eV above the valence-band top and 1.00 eV below the conduction-band bottom. No negative state was found to be stable in the gap.", "Counting from the valence-band top, the study from r²SCAN+rVV10's energies, in HSE06's gap of 2.4 eV, has (+1/0) not settled.", "At a charge of +1, it has 2 F at 1.09 to 1.28 Å. At a charge of 0, with one unpaired electron and 46% of the atoms' spin on one Pt, it has 2 F at 1.07 to 1.26 Å.", "At a charge of 0, DD-RSH-CAM leaves a force of 2.3 eV/Å, net of any in the perfect cell, on an atom, so that state might gain up to some tenths of an eV by relaxing.", "The remaining notes are on the crystal's structure and ground state.", "In our tests on compounds of Rh, Ir, Pd, Pt or Au with oxygen or a halogen, so narrow a gap in r²SCAN+rVV10 was typically 45 to 65% narrower than HSE06's, which may itself be too wide."]}, "run_times": {"this_property": ["Our DFT code, r²SCAN DFPT permittivity and Born charges with their ground state (16 atoms, 150 k-points, further k-points of its own for the field's response): 37 s on 16 vCPUs (Intel Xeon).", "Our DFT code, RPA@r²SCAN dielectric matrix at one q-point with its ground state (16 atoms, 4 k-points, 754 empty bands, 150 eV screening cutoff): 31 s on 16 vCPUs (Intel Xeon).", "Our DFT code, DD-RSH-CAM single point (16 atoms, 96 k-points): 3.7 min on 16 vCPUs (Intel Xeon).", "Our DFT code, r²SCAN single point, 2 runs (16 atoms): 10 s (75 k-points) and 19 s (216 k-points) on 4 vCPUs (AMD EPYC).", "Our DFT code, r²SCAN single point with band energies (16 atoms, 75 k-points, bands at 95 k-points): 14 s on 16 vCPUs (AMD EPYC).", "Our DFT code, r²SCAN single point with band energies (16 atoms, 75 k-points, bands at 28 k-points): 15 s on 4 vCPUs (AMD EPYC).", "Our DFT code, HSE06 single point with band energies (16 atoms, 96 k-points, bands at 1 k-point): 93 s on 16 vCPUs (AMD EPYC).", "Our DFT code, r²SCAN single point with band energies (16 atoms, 96 k-points, bands at 4 k-points): 16 s on 4 vCPUs (AMD EPYC).", "Our DFT code, r²SCAN DFPT Γ-point phonons, permittivity and Born charges with their ground state (16 atoms, 150 k-points, further k-points of its own for the field's response): 90 s on 16 vCPUs (AMD EPYC).", "pydefect, finite-size charge corrections, 18 runs: 2 to 4 s each on 4 vCPUs, summing to 39 s.", "Its runs, timed or not, include those on the perfect crystal, and the semilocal search for the defect's structures."]}}